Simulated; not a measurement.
{"formula": "CaAuZnAl2", "space_group": "I4mm", "property": "plasma frequency and Fermi velocity", "method": {"name": "r²SCAN", "program": "The DFT code and BoltzTraP2 26.3.1", "known_error": "In our tests on 28 metals, its plasma frequencies missed the measured ones by 13% in the median and were mostly too high, most of all in the magnets Fe and FeSn, at 1.7 and 2.6 times the measured."}, "notes": ["BoltzTraP2 interpolated the bands from 187 irreducible k-points. The sums over the Fermi surface are at 300 K, without spin–orbit coupling. The plasma frequency is Drude's, unscreened. All electrons are taken to have one mean free path λ, which isn't calculated. Correlations that make electrons heavier are left out."], "values": {"plasma_frequency_eV": 6.27, "rms_fermi_velocity_1e5_m_per_s": 8.85, "resistivity_times_mean_free_path_1e-16_ohm_m2": 11.4, "lowest_plasma_frequency_eV": 6.02, "highest_plasma_frequency_eV": 6.39, "resistivity_times_mean_free_path_along_best_axis_1e-16_ohm_m2": 10.6, "resistivity_times_mean_free_path_along_worst_axis_1e-16_ohm_m2": 13.4}, "structure": {"cell": {"a": 4.178, "c": 11.233}, "sites": [["Ca", "2a", 0, 0, 0], ["Au", "2a", 0, 0, 0.3818], ["Zn", "2a", 0, 0, 0.6106], ["Al", "4b", 0, 0.5, 0.246]], "relaxed_in": "r²SCAN", "starting_structure": "a calculated one from the Open Quantum Materials Database"}, "ground_state": {"method": "r²SCAN", "program": "dft", "energy_above_hull_meV_per_atom": 7, "magnetic_order": "none"}, "notes_on_the_results": {"notes": ["The plasma frequency is 6.39 eV in the ab plane and 6.02 along c, with a root mean square of 6.27. On their own k-mesh, these sums have 0.38 states per eV and atom at the Fermi level.", "The resistivity times λ is 10.6 × 10⁻¹⁶ Ω m² in the ab plane and 13.4 along c, with a harmonic mean of 11.4."]}, "run_times": {"this_property": ["r²SCAN single point with band energies, 3 runs (5 atoms, 512 k-points): from 11 s (bands at 89 k-points) to 23 s (bands at 320 k-points) on 4 vCPUs (AMD EPYC), summing to 53 s.", "BoltzTraP2, band interpolation and Boltzmann transport, 2 runs (5 atoms, 4 bands): 9 s (89 irreducible k-points) and 10 s (187 irreducible k-points) on 4 vCPUs (AMD EPYC).", "Together these used 4.8 vCPU-minutes."]}}